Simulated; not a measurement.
{"formula": "Ru2MnAl", "space_group": "Fm-3m", "property": "relaxed structure and formation energy", "method": {"name": "r²SCAN", "program": "dft", "known_error": "On magnetic metals in our tests, it missed measured formation enthalpies by 0.08 eV per atom and volumes by 2% on average. Its competing phases and elements may have used one too. Put on one zero, their energies agreed within 0.13 meV per atom in nine of ten, but about one magnetic run in fifty ended in another state."}, "notes": ["A learned potential took the relaxation's first steps, and DFT finished it. No distortion of lower symmetry was looked for, except any that an order of spins or orbitals brings, so the crystal may be unstable against one.", "The hull is built from a list of measured and predicted phases of these elements, in the same method. Most of those were relaxed by a learned potential and then loosely by DFT, which in a few left the potential's cell as it was.", "In our tests the cohesive energies of 22 transition metals missed by 0.4 eV per atom on average, and a compound carries its elements' errors in proportion.", "The states at the Fermi level are averaged over about 0.1 eV.", "The formation energy is relative to hcp Ru, antiferromagnetic δ-Mn (lower in r²SCAN than its usual form) and fcc Al.", "Our list of phases has no other structure of this formula, so none was compared.", "The relaxed crystal is itself among the listed phases, one from the Materials Project.", "r²SCAN can give a metal moments that are too large, or that the real one lacks, and can choose the wrong order."], "structure": {"cell": {"a": 5.946}, "sites": [["Ru", "8c", 0.25, 0.25, 0.25], ["Mn", "4a", 0, 0, 0], ["Al", "4b", 0.5, 0.5, 0.5]], "relaxed_in": "r²SCAN", "before_relaxation": {"source": "a calculated one from the Open Quantum Materials Database", "space_group": "Fm-3m", "cell": {"a": 5.966}, "sites": [["Ru", "8c", 0.25, 0.25, 0.25], ["Mn", "4a", 0, 0, 0], ["Al", "4b", 0.5, 0.5, 0.5]]}}, "values": {"formation_energy_eV_per_atom": -0.486, "energy_above_hull_meV_per_atom": 0, "cohesive_energy_eV_per_atom": 5.34, "band_gap_eV": 0.0, "states_at_fermi_level_per_eV_per_atom": 0.41, "unenhanced_sommerfeld_coefficient_mJ_per_K2_per_mol_of_atoms": 0.96, "density_g_per_cm3": 8.97, "volume_Å3_per_atom": 13.14, "magnetic_order": "antiferromagnetic", "kind_of_order_is_decided_in_this_method": true, "net_moment_μB_per_formula_unit": 0.0, "dimensions_of_bonding": 3, "is_polar": false, "nearest_neighbours_Å": {"Ru–Al": 2.57, "Ru–Mn": 2.57}, "neighbours": {"Ru": "4 Al at 2.57 Å, 4 Mn at 2.57 Å and 6 Ru at 2.97 Å", "Mn": "8 Ru at 2.57 Å and 6 Al at 2.97 Å", "Al": "8 Ru at 2.57 Å and 6 Mn at 2.97 Å"}, "lowest_mixture_of_other_formulas": [{"formula": "MnRu4Al3", "space_group": "P4/mmm", "share_of_atoms": 0.667, "formation_energy_eV_per_atom": -0.609, "structure_is_by_analogy": true}, {"formula": "MnRu", "space_group": "Pm-3m", "share_of_atoms": 0.333, "formation_energy_eV_per_atom": -0.122, "structure_is_by_analogy": true}], "energy_above_that_mixture_meV_per_atom": -40}, "run_times": {"relaxation_and_ground_state": ["The learned potential PET-OMat, first guess at the structure, which DFT may not use (4 atoms): 13 s on 4 vCPUs (AMD EPYC).", "r²SCAN single point, 2 runs (4 atoms, spin-polarised): 6 s (6×6×6 k-mesh) and 10 s (1,024 k-points, light settings) on 4 vCPUs (AMD EPYC).", "r²SCAN relaxation (4 atoms, 9×9×9 k-mesh, spin-polarised, 5 steps): 9 s on 4 vCPUs (AMD EPYC).", "r²SCAN relaxation, 2 runs (spin-polarised, 4 steps): 7 s (4 atoms, 16×16×16 k-mesh) and 11 s (8 atoms, 864 k-points) on 16 vCPUs (AMD EPYC).", "r²SCAN single point, 7 runs: from 5 s (4 atoms, 1,024 k-points, light settings) to 19 s (8 atoms, 512 k-points, spin-polarised, light settings) on 4 vCPUs (AMD EPYC), summing to 80 s.", "r²SCAN single point (16 atoms, 256 k-points, spin-polarised, light settings): 10 s on 16 vCPUs (AMD EPYC).", "r²SCAN single point with band energies (8 atoms, 864 k-points, bands at 213 k-points, spin-polarised): 13 s on 16 vCPUs (AMD EPYC).", "Together these used 19 vCPU-minutes."]}}